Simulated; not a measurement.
{"formula": "Ti4WAl3", "space_group": "P4/mmm", "property": "electric field gradients and quadrupole couplings", "method": {"name": "r²SCAN", "program": "dft", "known_error": "In our tests on 74 crystals, none a known magnet or with a U, 83 quadrupole couplings lay typically 10% from the measured ones, but small ones can be far off, and in four salts with nearly degenerate d orbitals Fe's Mössbauer splittings were mostly 1.6 to 3 times too large."}, "notes": ["The gradients are for atoms at rest. Vzz is the tensor's principal value of largest size. A coupling is the size of eQVzz/h, for the isotope's tabulated quadrupole moment Q (Stone, IAEA, INDC(NDS)-0833, 2021). A site's number counts its element's sites in the structure's order.", "Spin–orbit coupling is left out, which can move the gradients at and beside W. In our tests it moved some heavy elements' by next to nothing, and Bi's in Bi₂Se₃ by over half.", "We haven't compared a gradient at W with measurement, so the known error doesn't cover it.", "The gradients are those of the magnetic state, whose order, uneven filling of the orbitals or slight distortion can give a site a gradient or an asymmetry that the structure's symmetry forbids. Where it makes a site's atoms differ, the largest is given. An NQR line leaves out the hyperfine field of that order, which would split it."], "caution": "Some of these results are doubtful; see the notes after them.", "values": {"sites": {"Ti": {"Vzz_1e21_V_per_m2": 3.28, "asymmetry": 0.84, "isotope": "49Ti", "quadrupole_coupling_size_MHz": 19.6, "highest_NQR_line_MHz": 3.89}, "W": {"Vzz_1e21_V_per_m2": -0.64, "asymmetry": 0.0}, "Al1": {"Vzz_1e21_V_per_m2": -1.36, "asymmetry": 0.0, "Vzz_axis": "along c", "isotope": "27Al", "quadrupole_coupling_size_MHz": 4.82, "highest_NQR_line_MHz": 1.45}, "Al2": {"Vzz_1e21_V_per_m2": 1.25, "asymmetry": 0.0, "Vzz_axis": "along c", "isotope": "27Al", "quadrupole_coupling_size_MHz": 4.43, "highest_NQR_line_MHz": 1.33}, "Al3": {"Vzz_1e21_V_per_m2": 0.15, "asymmetry": 0.0, "Vzz_axis": "along c", "isotope": "27Al", "quadrupole_coupling_size_MHz": 0.53, "highest_NQR_line_MHz": 0.159}}}, "structure": {"cell": {"a": 4.509, "c": 6.273}, "sites": [["Ti", "4i", 0, 0.5, 0.2456], ["W", "1a", 0, 0, 0], ["Al", "1b", 0, 0, 0.5], ["Al", "1c", 0.5, 0.5, 0], ["Al", "1d", 0.5, 0.5, 0.5]], "relaxed_in": "r²SCAN", "starting_structure": "a calculated one from the Alexandria database"}, "ground_state": {"method": "r²SCAN", "program": "dft", "energy_above_hull_meV_per_atom": 35, "magnetic_order": "ferromagnetic", "kind_of_order_is_decided_in_this_method": false}, "notes_on_the_results": {"notes": ["By Löwdin's projections, Al1's p orbital along the axis of Vzz holds 0.96 electrons, and the two across it 0.82 each on average; Al2's p orbital along the axis of Vzz holds 0.79 electrons, and the two across it 0.92 each on average; Al3's p orbital along the axis of Vzz holds 0.83 electrons, and the two across it 0.87 each on average. These counts move charge from anions to cations, so they compare only between sites with like neighbours, and to about 0.03 electron. In our tests an imbalance of under 0.2 electron followed the gradient poorly.", "At Ti and W, a coarser mesh of k-points may change the gradient by up to a quarter, or by 0.04 × 10²¹ V/m² where it is small.", "Where the asymmetry is near 1, Vzz's sign and axis say little.", "The remaining notes are on the crystal's structure and ground state.", "The crystal's relaxation moved far from the starting structure.", "The crystal's relaxation began in space group Pmma with 16 atoms in the primitive cell, and ended within 0.03 Å of the higher symmetry of space group P4/mmm.", "The magnetic order is undecided, since the lowest states are too close to rank with confidence. DFT often gives a metal weak moments that the real one lacks, so this one's may not be real."]}, "run_times": {"this_property": ["r²SCAN single point with electric field gradients, 2 runs (16 atoms, spin-polarised): 50 s (336 k-points) and 68 s (700 k-points) on 16 vCPUs (AMD EPYC).", "r²SCAN single point (16 atoms, 336 k-points, spin-polarised): 62 s on 16 vCPUs (AMD EPYC).", "Together these used 48 vCPU-minutes."]}}